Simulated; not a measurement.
{"formula": "CuAu6Sb", "space_group": "P4/mmm", "property": "optical response and colour of a metal", "method": {"name": "r²SCAN", "program": "dft", "known_error": "In our tests on 21 metals, its reflectance near 633 nm missed the measured one by 4 percentage points in the median, but by 19 to 28 in copper, TiN and AuAl₂, and in an earlier test by 38 in VN."}, "notes": ["The spectrum is that of independent particles, without local fields or spin–orbit coupling. The free electrons' damping isn't calculated, but taken as 0.1 eV. The transitions between bands are smeared by 0.1 eV, and their lifetimes, which would smooth peaks and dips, are left out.", "A reflectance is a flat surface's at normal incidence, and the colour is that of its mirror reflection in daylight. They and ε are means over polarisations. The film is free-standing and has that mean ε, and the sunlight is AM1.5G. The sphere is far smaller than the wavelength, and a value for a range is a mean over photon energy.", "r²SCAN puts the filled d bands of Au too high, so any transitions from them begin too low, in a true metal by some tenths of an eV.", "The lowest plasmon is taken as the first energy at which ε₁ rises through zero with an ε₂ under 2, or under 5 if that zero is sharp."], "structure": {"cell": {"a": 4.061, "c": 8.677}, "sites": [["Cu", "1a", 0, 0, 0], ["Au", "1c", 0.5, 0.5, 0], ["Au", "1d", 0.5, 0.5, 0.5], ["Au", "4i", 0, 0.5, 0.2278], ["Sb", "1b", 0, 0, 0.5]], "relaxed_in": "r²SCAN", "starting_structure": "a calculated one from the Alexandria database"}, "values": {"unscreened_plasma_energy_of_free_electrons_eV": 6.0, "polarisation_of_plasmon_and_onset": "none, as they are those of the mean ε", "lowest_plasmon_eV": null, "interband_onset_eV": null, "reflectance_percent": {"450 nm": 58, "550 nm": 66, "633 nm": 70, "650 nm": 72}, "permittivity_at_633_nm": {"ε1": -13, "ε2": 13}, "interband_ε2": {"0.5 eV": 108, "0.75 eV": 85, "1 eV": 52, "1.25 eV": 35, "1.5 eV": 20, "2 eV": 13, "3 eV": 8.9, "5 eV": 5.8}, "plasmonic_quality_−ε1/ε2_at_633_nm": 0.99, "colour_CIELAB": {"L*": 85, "a*": 2, "b*": 7, "C*": 7}, "sunlight_absorbed_by_an_opaque_piece_percent": 27, "daylight_through_a_10_nm_film_percent": 31, "width_of_hyperbolic_range_eV": 0.0, "absorption_of_a_small_sphere_in_water_um2_per_um3": {"400 to 700 nm": 21, "700 to 1350 nm": 2.8}, "mean_interband_ε2_from_800_to_2500_nm": 57}, "ground_state": {"method": "r²SCAN", "program": "dft", "energy_above_hull_meV_per_atom": 93, "magnetic_order": "none"}, "notes_on_the_results": {"notes": ["The mean ε₁ first rises through zero at 10.24 eV, but with an ε₂ of 2.3 that is too damped to count as a plasmon. With such a loss a zero counts only if its width is under a fifth of its energy, and this one's width is 6.04 eV. The mean ε has no plasmon up to 22 eV.", "The mean ε₂ of the transitions between bands is already over 1 at 0.3 eV, the lowest energy that is looked at, so no onset is given.", "At 633 nm, by axis, ε is −16 + 13i across c and −7.5 + 14i along c. Depending on the polarisation, it reflects 75% across c and 61% along c, a contrast of 14 points.", "The absorption of a small sphere of it in water has no strong, clear peak between 0.5 and 5 eV, but rises to 79 μm² per μm³ by 5 eV. The sphere's plasmon needs ε₁ near −3.5 and a small ε₂."]}, "run_times": {"this_property": ["r²SCAN single point with independent-particle optics (8 atoms, 432 k-points, 119 bands, k·p interpolation between the k-points): 77 s on 4 vCPUs (AMD EPYC)."]}}